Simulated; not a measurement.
{"formula": "LiAlTe2", "space_group": "I-42d", "property": "point defect", "of": {"defect": "F on Te's site"}, "method": {"name": "r²SCAN+rVV10 supercell at one k-point, searched from several starting structures in PBEsol, corrected for its size, and set against HSE06's band edges", "program": "VASP 6.6.1, with our DFT code for the band edges and the permittivity, and pydefect 0.10.1 for the correction"}, "notes": ["Charges from +1 to −3 were calculated, in a supercell of 48 atoms whose images lie 11.6 Å apart. There, at one mean-value k-point, away from Γ, VASP relaxed 16 defect structures with PBEsol, and then, with r²SCAN+rVV10, the best at each charge that the defect held. A relaxation stops, often at its first step in the second functional, once it is predicted to gain under 4 meV more in the first or 8 meV in the second, and that gain is counted. One that runs out of steps may have up to 50 meV left. The size correction (after Kumagai and Oba) uses a static permittivity of 7.4 to 8.0 by axis.", "F₂ is taken as no richer than at 1000 K and 1 bar, and all else is at 0 K.", "The remaining notes are on the crystal's structure and ground state.", "The gap in r²SCAN+rVV10 is typically 20 to 30% too narrow, by our tests.", "With spin–orbit coupling a gap in r²SCAN+rVV10 is usually too narrow, so it needn't be nearer the real one than the gap without."], "caution": "Some of these results are doubtful; see the notes after them.", "structure": {"cell": {"a": 6.35, "c": 11.766}, "sites": [["Li", "4a", 0, 0, 0], ["Al", "4b", 0, 0, 0.5], ["Te", "8d", 0.2669, 0.25, 0.125]], "relaxed_in": "r²SCAN+rVV10", "starting_structure": "a measured one from the Crystallography Open Database"}, "values": {"host_band_gap_eV": 3.08, "stable_charges": [1, 0, -1], "transition_levels": [{"charges": "+1/0", "above_valence_band_eV": 1.63, "below_conduction_band_eV": 1.46}, {"charges": "0/-1", "above_valence_band_eV": 1.74, "below_conduction_band_eV": 1.34}], "formation_energy_with_fermi_level_at_valence_band_top_eV": {"+1": 0.53, "0": 2.16, "-1": 3.9, "-2": 7.19, "-3": 10.87}, "formation_energy_with_fermi_level_in_mid_gap_eV": 2.07, "growth_for_these_energies": {"favours_the_defect": "most", "chemical_potentials_from_elements_at_0_K_eV": {"F": -5.21, "Te": -1.02}, "in_equilibrium_with": ["elemental Al", "solid Li₃AlF₆ from the Materials Project"]}, "unpaired_electrons": {"+1": 0, "0": 1, "-1": 0}, "capture_of_a_carrier": {"charge_before": 0, "captures": "hole", "zero_phonon_line_eV": 1.63, "relaxation_energy_eV": 1.03, "mean_phonon_energy_meV": null, "huang_rhys_factor": null, "classical_barrier_to_nonradiative_capture_eV": null, "emission_peak_if_radiative_eV": 0.59, "emission_width_at_300_K_eV": 0.56}}, "ground_state": {"method": "r²SCAN+rVV10", "program": "our DFT code", "energy_above_hull_meV_per_atom": 0, "magnetic_order": "none"}, "notes_on_the_results": {"notes": ["Aligned by the mean electrostatic potential, HSE06's valence-band top lies 0.28 eV below r²SCAN+rVV10's, and its conduction-band bottom 0.15 eV above r²SCAN+rVV10's, whose gap is 2.66 eV with the supercell's settings. These values leave out spin–orbit coupling, which narrows the ground state's gap by 0.22 eV. Unless it is said below, a deep level stays put while those edges move, so its depth changes by that edge's shift.", "At a charge of +1, it has 2 Al at 1.89 Å, where Te had 2 Al at 2.62 Å and 2 Li at 2.75 Å (of which 2 Li are now 3.94 to 3.97 Å away), and lies 1.2 Å off the site. At a charge of 0, with one unpaired electron and 44% of the atoms' spin on one Al, it has 1 Al at 1.81 Å and 2 Li at 2.05 to 2.11 Å, where Te had 2 Al at 2.62 Å and 2 Li at 2.75 Å (of which 1 Al is now 3.53 Å away), and lies 1.0 Å off the site, and 2 Li atoms have moved 0.8 to 1.0 Å towards the defect's site. At a charge of −1, it has 1 Al at 1.88 Å and 2 Li at 1.90 to 2.01 Å, where Te had 2 Al at 2.62 Å and 2 Li at 2.75 Å (of which 1 Al is now 3.17 Å away), and lies 0.9 Å off the site, and one Al atom has moved 1.0 Å towards the defect's site.", "At a charge of 0 the defect can capture a hole from the valence-band top, which frees 1.63 eV. The atoms then rearrange, by 18.1 amu^½ Å in mass-weighted distance, and give 1.03 eV to phonons, so the emission peaks at 0.59 eV. Of that relaxation, 0.09 eV is the correction for the cell's size, mostly for the ions' polarisation beyond it. The motion and its forces are only those within the cell. An atom moves by 1.5 Å or more, so that distance is too long if a like site lies nearer. By the forces that set off that motion, the phonons' mean energy is 22 meV, and so the Huang–Rhys factor is 46. That makes the band 0.36 eV wide at half its height in the cold, and 0.56 eV at 300 K. The two states' parabolas cross 0.09 eV up, which is the classical barrier to capture without light. Any error in HSE06's gap passes into these energies. One pair of parabolas doesn't describe so long a move, so the phonons' energy, the Huang–Rhys factor and the barrier can't be trusted. In our tests in GaN, this method's emission peaks were 0.15 to 0.9 eV too low.", "The size correction reaches 2.5 eV, so the energy at a charge of −3 is less sure. The charge 0 is stable by only 0.06 eV, which is within this method's error, so it may not be stable at all. Only the nearest neighbours are listed, so longer bonds may be left out. HSE06 often makes so wide a gap too narrow, by a few tenths of an eV or, in the widest, by over 2 eV, so levels may lie further from one edge or both than is given, and one just inside the true gap may be missed. The edges' error also passes into the formation energies of charged states, and of those with a shallow or localised carrier."], "on_the_method": {"known_error": "Twenty donors' levels were 0.15 eV from measured ones on average, but the seven deeper than 0.1 eV were 0.4 off and the worst 1.4; formation energies were 0.5 eV off for Schottky and Frenkel pairs, nearly all in halides, and a like calculation of neutral oxygen vacancies was 0.8 eV off."}}, "run_times": {"this_property": ["Our DFT code, r²SCAN single point, 2 runs (8 atoms): 8 s (36 k-points) and 10 s (200 k-points) on 4 vCPUs (AMD EPYC).", "Our DFT code, r²SCAN single point with band energies, 2 runs (8 atoms, 36 k-points): 7 s (bands at 10 k-points) and 14 s (bands at 49 k-points) on 4 vCPUs (AMD EPYC).", "Our DFT code, HSE06 single point with band energies (8 atoms, 75 k-points, bands at 4 k-points): 49 s on 16 vCPUs (AMD EPYC).", "Our DFT code, r²SCAN single point with band energies (8 atoms, 75 k-points, bands at 4 k-points): 7 s on 4 vCPUs (AMD EPYC).", "Our DFT code, r²SCAN DFPT Γ-point phonons, permittivity and Born charges with their ground state (8 atoms, 75 k-points, further k-points of its own for the field's response): 36 s on 16 vCPUs (AMD EPYC).", "pydefect, finite-size charge corrections, 19 runs: 2 to 3 s each on 4 vCPUs (AMD EPYC), summing to 50 s.", "Its runs, timed or not, include those on the perfect crystal, and any on an element, but not those behind its hull of competing phases."]}}